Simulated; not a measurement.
{"formula": "Nb4Ir5Al", "space_group": "P4/mmm", "property": "relaxed structure and formation energy", "method": {"name": "r²SCAN", "program": "our DFT code", "known_error": "On alloys and other crystals with few anions or none in our tests, it missed measured formation enthalpies by 0.05 eV per atom and volumes by 1.5% on average. Its competing phases and elements may have used any of our builds. Put on one zero, their energies agreed within 0.13 meV per atom in nine of ten, but about one magnetic run in fifty ended in another state."}, "notes": ["A learned potential took the relaxation's first steps, and DFT finished it. No distortion of lower symmetry was looked for, except any that an order of spins or orbitals brings, so the crystal may be unstable against one.", "The values with spin–orbit coupling rest on a further run, with no atom moved. All the others leave it out. In our tests on six compounds, our DFT code and VASP differed by 0.01 eV per atom on average in the coupling's effect on the formation energy.", "The hull is built from a list of measured and predicted phases of these elements, in the same method. Most of those were relaxed by a learned potential and then loosely by DFT, which in a few left the potential's cell as it was.", "In our tests the cohesive energies of 22 transition metals missed by 0.4 eV per atom on average, and a compound carries its elements' errors in proportion.", "The states at the Fermi level are averaged over about 0.1 eV.", "A label such as Nb1 counts that element's sites, in the structure's order.", "The formation energy is relative to bcc Nb, fcc Ir and fcc Al.", "Our list of phases has no other structure of this formula, so none was compared."], "structure": {"cell": {"a": 2.88, "c": 18.527}, "sites": [["Nb", "2g", 0, 0, 0.1035], ["Nb", "2g", 0, 0, 0.3114], ["Ir", "1c", 0.5, 0.5, 0], ["Ir", "2h", 0.5, 0.5, 0.2069], ["Ir", "2h", 0.5, 0.5, 0.4146], ["Al", "1b", 0, 0, 0.5]], "relaxed_in": "r²SCAN", "before_relaxation": {"source": "a calculated one from the Alexandria database", "space_group": "P4/mmm", "cell": {"a": 2.889, "c": 18.749}, "sites": [["Nb", "2g", 0, 0, 0.1034], ["Nb", "2g", 0, 0, 0.3111], ["Ir", "1c", 0.5, 0.5, 0], ["Ir", "2h", 0.5, 0.5, 0.2067], ["Ir", "2h", 0.5, 0.5, 0.4141], ["Al", "1b", 0, 0, 0.5]]}}, "values": {"formation_energy_eV_per_atom": -0.699, "energy_above_hull_meV_per_atom": 5, "cohesive_energy_eV_per_atom": 7.19, "band_gap_eV": 0.0, "states_at_fermi_level_per_eV_per_atom": 0.65, "unenhanced_sommerfeld_coefficient_mJ_per_K2_per_mol_of_atoms": 1.54, "density_g_per_cm3": 14.7, "volume_Å3_per_atom": 15.36, "magnetic_order": "none", "formation_energy_with_spin_orbit_eV_per_atom": -0.688, "band_gap_with_spin_orbit_eV": 0.0, "states_at_fermi_level_with_spin_orbit_per_eV_per_atom": 0.65, "dimensions_of_bonding": 3, "is_polar": false, "nearest_neighbours_Å": {"Ir–Al": 2.58, "Nb–Ir": 2.79}, "neighbours": {"Nb1": "8 Ir at 2.80 Å and 4 Nb at 2.88 Å [cuboctahedron]", "Nb2": "8 Ir (4 at 2.79 and 4 at 2.81 Å) and 4 Nb at 2.88 Å [cuboctahedron]", "Ir1": "8 Nb at 2.80 Å and 4 Ir at 2.88 Å [cuboctahedron]", "Ir2": "8 Nb (4 at 2.80 and 4 at 2.81 Å) and 4 Ir at 2.88 Å [cuboctahedron]", "Ir3": "4 Al at 2.58 Å, 4 Nb at 2.79 Å and 4 Ir at 2.88 Å", "Al": "8 Ir at 2.58 Å and 4 Al at 2.88 Å [distorted cuboctahedron]"}, "shortest_distances_of_other_pairs_Å": {"Nb–Al": 3.49}, "lowest_mixture_of_other_formulas": [{"formula": "NbIr", "space_group": "Cmcm", "share_of_atoms": 0.6, "formation_energy_eV_per_atom": -0.59}, {"formula": "Ir2NbAl", "space_group": "P4/mmm", "share_of_atoms": 0.4, "formation_energy_eV_per_atom": -0.874, "structure_is_from": "OQMD"}], "energy_above_that_mixture_meV_per_atom": 5}, "notes_on_the_results": {"notes": ["The relaxed crystal is itself among the listed phases, one from Alexandria.", "No lower state came from starting with parallel or opposed spins. The first, coarse run had moments, which died in the relaxation."]}, "run_times": {"relaxation_and_ground_state": ["The learned potential PET-MAD, first guess at the structure, which DFT may not use (10 atoms): 10 s on 4 vCPUs (Intel Xeon).", "Our DFT code, r²SCAN single point, 10 runs (10 atoms): from 6 s (196 k-points, light settings) to 21 s (196 k-points, spin-polarised, light settings) on 4 vCPUs (AMD EPYC), summing to 2.0 min.", "Our DFT code, r²SCAN single point, 2 runs (20 atoms, 121 k-points, spin-polarised, light settings): 11 to 14 s each on 16 vCPUs (AMD EPYC).", "Our DFT code, r²SCAN relaxation, 3 runs (10 atoms): from 13 s to 23 s (both of those: 242 k-points, spin-polarised, 5 steps) on 16 vCPUs (AMD EPYC), summing to 49 s.", "Our DFT code, r²SCAN single point with band energies (10 atoms, 392 k-points, bands at 171 k-points): 13 s on 16 vCPUs (AMD EPYC).", "Our DFT code, r²SCAN single point with density of states (10 atoms, 162 k-points, 1,296-point k-mesh for the density of states): 24 s on 4 vCPUs (AMD EPYC).", "Our DFT code, r²SCAN+SOC single point with density of states (10 atoms, 162 k-points, 1,296-point k-mesh for the density of states): 23 s on 16 vCPUs (AMD EPYC).", "Together these used 40 vCPU-minutes."]}}